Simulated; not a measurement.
{"formula": "BaEuI2F2", "space_group": "P4mm", "property": "effective masses", "method": {"name": "r²SCAN+rVV10 without spin–orbit coupling or phonons, as the bare bands' conductivity masses, averaged over each edge's carriers at 300 K", "program": "The DFT code and BoltzTraP2 26.3.1", "known_error": "We have no test on magnets or on bands as narrow as its holes', whose masses depend strongly on the functional, and whose real carriers often hop as small polarons."}, "notes": ["A carrier's mass is the harmonic mean over directions.", "The distance to the next band is the least at one k-point, among the states within 0.1 eV of the edge.", "A density-of-states mass is that of one band with both spins which would hold as many carriers.", "Spin–orbit coupling on its heavy atoms can change the masses markedly.", "The moments are held in their order, which a real crystal may have lost at 300 K. Another order, even of nearly the same energy, can halve or double a heavy mass.", "Values are capped at 50 mₑ. A heavier mass is only rough, and the interpolation's noise can make it far too light.", "r²SCAN+rVV10 puts europium's filled 4f states too high, so the holes here may be theirs where a real crystal's aren't.", "The remaining notes are on the crystal's structure and ground state.", "r²SCAN can make the volume of a compound of divalent Eu 5% too small.", "r²SCAN puts europium's filled 4f states too high, so the real gap may be much wider than r²SCAN's.", "With spin–orbit coupling a gap in r²SCAN+rVV10 is usually too narrow, so it needn't be nearer the real one than the gap without.", "r²SCAN+rVV10 can choose the wrong magnetic order, or give one to a crystal that really has none."], "caution": "Some of these results are doubtful; see the notes after them.", "structure": {"cell": {"a": 4.444, "c": 8.152}, "sites": [["Ba", "1a", 0, 0, 0], ["Eu", "1b", 0.5, 0.5, 0.33], ["I", "1a", 0, 0, 0.5032], ["I", "1b", 0.5, 0.5, 0.8128], ["F", "2c", 0.5, 0, 0.1759]], "relaxed_in": "r²SCAN+rVV10", "starting_structure": "a calculated one from the Open Quantum Materials Database"}, "values": {"electron_mass_mₑ": 0.53, "electron_masses_by_direction_mₑ": {"in the ab plane": 0.46, "along c": 0.73}, "electron_density_of_states_mass_mₑ": 0.46, "effective_density_of_conduction_states_at_300_K_per_cm3": 7.9e+18, "conduction_bottom_at": "Γ", "distance_to_the_next_conduction_band_of_its_spin_eV": 0.0, "distance_to_the_conduction_bottom_of_the_other_spin_eV": 0.08, "hole_mass_mₑ": "over 50", "hole_masses_by_direction_mₑ": {"in the ab plane": "over 50", "along c": "over 50"}, "hole_density_of_states_mass_mₑ": 34, "effective_density_of_valence_states_at_300_K_per_cm3": 4.9e+21, "valence_top_at": "M", "distance_to_the_next_valence_band_of_its_spin_eV": 0.0, "distance_to_the_valence_top_of_the_other_spin_eV": "over 3"}, "ground_state": {"method": "r²SCAN+rVV10", "program": "dft", "energy_above_hull_meV_per_atom": 23, "magnetic_order": "ferromagnetic", "kind_of_order_is_decided_in_this_method": false}, "notes_on_the_results": {"notes": ["Holes, whose edge lies at M: 140 mₑ in the ab plane and 1200 along c, with a harmonic mean of 200. Their density-of-states mass, that of one band with both spins which would hold as many carriers as all their valleys do, is 33.7 mₑ. At the edge's own wavevector, the next band of its spin lies 0.07 eV lower. Among the states within 0.1 eV of the edge, that vertical distance falls to zero. The other spin's edge lies about 3.01 eV lower.", "The gap of these bands, 1.30 eV, is well under HSE06's, 3.38, so their edges may be other states than the real ones, or have other shapes.", "The remaining notes are on the crystal's structure and ground state.", "The crystal's strongest bonds, judged by their lengths, formed layers before its relaxation, and now form a three-dimensional network.", "The magnetic order is undecided, since the lowest states are too close to rank with confidence.", "The gap depends on the order: in r²SCAN+rVV10 and on the same k-points, another state, with opposed spins and no net moment, has a gap that is 0.08 eV wider."]}, "run_times": {"this_property": ["r²SCAN+rVV10 single point with band energies, 2 runs (6 atoms, 216 k-points, spin-polarised): 15 s (bands at 1 k-point) and 25 s (bands at 50 k-points) on 4 vCPUs (AMD EPYC).", "r²SCAN+rVV10 single point with band energies, 5 runs (6 atoms, 216 k-points, spin-polarised): from 13 s (bands at 112 k-points) to 29 s (bands at 320 k-points) on 16 vCPUs, summing to 1.7 min.", "BoltzTraP2, band interpolation and Boltzmann transport (6 atoms, 11 bands, 299 irreducible k-points): 26 s on 4 vCPUs (AMD EPYC).", "Together these used 32 vCPU-minutes."]}}